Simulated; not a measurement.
{"material": "amorphous Si₅₉Sc₂₄Ta₁₂Sr₅ oxynitride with 8% N", "family": "silicate, aluminate and oxynitride glasses", "design": {"Al": 0, "Mg": 0, "Sr": 5, "La": 0, "Y": 0, "Sc": 24, "Ta": 12, "Ti": 0, "nitrogen": 8}, "nominal_atomic_percent": {"Si": 20.94, "Sc": 8.52, "Ta": 4.26, "Sr": 1.77, "O": 59.34, "N": 5.16}, "method": "A learned potential (a NEP fitted to r²SCAN) cooled 16 melts of about 400 atoms from 3850 K at 7 K/ps in LAMMPS. Anions were kept from pairing in the melts, and any percentage of N in the name is of the anions. The densities and neighbours are the potential's, at 300 K, over the 16 that stayed amorphous. The mean coordination counts the anions around a cation, which lie within 2.75 Å of Sc, 2.1 Å of Si, 3.3 Å of Sr and 2.6 Å of Ta, or 0.1 Å more for nitrogen. The neighbours are counted in the same way. The rest are means over small cells, which the potential quenched faster. r²SCAN in the DFT code relaxed the atoms without spin, in a cell whose volume the potential had set, and HSE06 was run on the result. A gap lies between a cell's highest filled and lowest empty levels at Γ, so tail and defect states count. The formation energy is from the elements' crystals and O₂ and N₂ molecules, with no correction. The quench is many orders of magnitude faster than any real melt's, and the glass has no hydrogen or pores, so a deposited film may be denser or lighter. This composition may crystallise, unmix or lose nitrogen when it is really melted.", "check_against_measurements": {"summary": "This method's density was compared with 56 measurements on bulk silicate, aluminate and oxynitride glasses, of which 23 were new after the potential's last refit. It was 4% low on average and 11% low at worst, in the only glass with Ta, and a change between two glasses was off by 3.7% (root mean square). Only one glass had Ti, and every one with nitrogen also had Mg, Sr, Sc, Y or La. The number density is the same quantity over the known mean mass, so it has the same errors. No deposited film was compared, and nor was any gap, formation energy or coordination number.", "properties": {"density": {"bar": "met", "least_change_taken_as_resolved": "8%"}, "number density": {"bar": "met", "least_change_taken_as_resolved": "8%"}}}, "density_g_per_cm3": {"mean": 3.448, "standard_error": 0.011}, "atoms_per_nm3": {"mean": 71.127, "standard_error": 0.227}, "mean_coordination": {"mean": 4.695, "standard_error": 0.011}, "formation_energy_ev_per_atom": {"mean": -2.932, "standard_error": 0.011}, "r2scan_gap_ev": {"mean": 3.23, "standard_error": 0.094}, "hse06_gap_ev": {"mean": 4.255, "standard_error": 0.091}, "each_glass_density_g_per_cm3": [3.417, 3.456, 3.455, 3.429, 3.408, 3.492, 3.47, 3.36, 3.54, 3.449, 3.462, 3.376, 3.483, 3.435, 3.449, 3.484], "neighbours": {"Sc": {"O": {"number": 5.189, "distance_angstrom": 2.148}, "N": {"number": 0.328, "distance_angstrom": 2.249}}, "Si": {"O": {"number": 3.57, "distance_angstrom": 1.633}, "N": {"number": 0.433, "distance_angstrom": 1.712}}, "Sr": {"O": {"number": 6.965, "distance_angstrom": 2.719}, "N": {"number": 0.416, "distance_angstrom": 2.917}}, "Ta": {"O": {"number": 4.48, "distance_angstrom": 1.991}, "N": {"number": 0.861, "distance_angstrom": 2.016}}}, "small_cells": {"asked": 6, "relaxed": 6, "with_hse06": 6, "whose_relaxation_ended_early": 0, "with_crystalline_order": 0}, "run_times": ["a learned potential's quench at 7 K/ps in LAMMPS, 4 melts to a run, 4 runs (400 atoms): 2,706 to 3,769 s each on 4 vCPUs (AMD EPYC, Intel Xeon).", "a learned potential's quench of 6 small cells in LAMMPS (81 atoms): 255 s on 4 vCPUs (AMD EPYC).", "r²SCAN relaxation, 6 runs (77 to 82 atoms): 57 to 88 s each on 16 vCPUs (Intel Xeon).", "r²SCAN single point, 6 runs (77 to 82 atoms): 6 to 17 s each on 16 vCPUs (AMD EPYC, Intel Xeon).", "HSE06 single point, 6 runs (77 to 82 atoms): 25 to 49 s each on 16 vCPUs (Intel Xeon)."]}